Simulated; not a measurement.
{"material": "amorphous Zn₇₁Ga₁₉Sn₁₀ oxide", "family": "amorphous oxide semiconductors", "design": {"base": "Zn", "second": "Sn", "second_percent": 10, "third": "Ga", "third_percent": 19, "fourth": null, "fourth_percent": 0}, "nominal_atomic_percent": {"Ga": 8.66, "O": 54.44, "Sn": 4.56, "Zn": 32.35}, "method": "One cell of this glass, which learned potentials quenched from the melt and DFT then relaxed. One cell's values scatter about the glass's. Springs kept the hot anions from pairing. So fast a quench leaves more disorder than a real glass has, and the composition may really crystallise or unmix. VASP then calculated the cells in r²SCAN+rVV10 at one k-point, without spin. A cell counts as relaxed if no force is over 0.15 eV/Å. A learned potential proposes how the ions follow a strain or a field, and directions in which it slides are pinned. That can leave one cell's modulus a fifth too high. The moduli are Voigt's averages, an upper bound. Neighbours are counted within 1.32 times the cation's usual distance to its three nearest anions, and their means are over the cations. The mean bond length averages each kind of bond's median. The formation energy is from the elements' crystals and molecules, whose runs had their own cutoff and k-meshes, with no correction. The electrons' responses are plain r²SCAN's. ε∞ is from our DFT code, by perturbation theory on a 3×3×3 mesh, with the cells as VASP had relaxed them. The ions' part of κ is VASP's, with Born charges from a finite field at one k-point. The spectrum is VASP's, of independent electrons on a 3×3×3 mesh, with the empty bands raised by HSE06's shift. Tauc's line is fitted where α is 30,000 to 200,000 per cm, and no gap is given where it ends well below the cells' lowest transitions. The index is at 633 nm, from our DFT code's ε∞, with that spectrum's dispersion.", "check_against_measurements": {"summary": "Against measurements on dense films and bulk glasses of oxides and oxynitrides, this method's mean error, and its root-mean-square error in a change, were: density 1% low and 5% (45 cases); Young's modulus 18% low and 21% (29 cases); index 1% high and 3% (34 cases); dielectric constant κ 3% low and 37% (76 cases); Tauc gap 13% low and 23% (31 cases, and 1 with no value). Over amorphous materials of all sorts, they were 1% high and 2% for 50 bond lengths, and 1% high and 13% for 53 coordination numbers. No formation energy or thermal conductivity was compared. Those cases had ε∞ from VASP's finite field at one k-point, so the index and κ with our DFT code's ε∞ haven't been compared with measurements.", "properties": {"density": {"bar": "met", "least_change_taken_as_resolved": "12%"}, "Young's modulus": {"bar": "missed, with an error in a change of 21% (23% among films), against a bar of 11% and 64% for predicting no change", "least_change_taken_as_resolved": "26%"}, "refractive index": {"bar": "missed, with an error in a change of 4.1% among films, against a bar of 3.5% and 19% for predicting no change", "least_change_taken_as_resolved": "7%"}, "dielectric constant κ": {"bar": "missed, with an error in a change of 37% (45% among films), against a bar of 15% and 90% for predicting no change", "least_change_taken_as_resolved": "57%"}, "mean bond length": {"bar": "missed, with an error in a change of 2.7% among films, against a bar of 2% and 22% for predicting no change", "least_change_taken_as_resolved": "4%"}, "mean coordination number": {"bar": "missed, with an error in a change of 13% (15% among films), against a bar of 10% and 69% for predicting no change", "least_change_taken_as_resolved": "17%"}}}, "atoms_in_the_cell": {"Ga": 8, "O": 55, "Sn": 5, "Zn": 33}, "density_g_per_cm3": 5.55, "youngs_modulus_gpa": 101.706, "mean_coordination": 4.435, "mean_bond_length_angstrom": 1.985, "formation_energy_ev_per_atom": -1.673, "static_dielectric_constant": 16.304, "refractive_index": 2.039, "bulk_modulus_gpa": 99.948, "shear_modulus_gpa": 38.224, "electronic_dielectric_constant": 3.963, "hse06_gap_between_levels_at_gamma_ev": 2.518, "failures": [], "structure_from_the_learned_potential": {"cubic_cell_side_angstrom": 10.818, "positions_angstrom": {"Ga": [[10.339, 6.242, 2.004], [2.011, 5.04, 7.835], [0.32, 2.94, 9.866], [3.946, 3.421, 4.511], [3.947, 9.334, 5.308], [9.238, 8.478, 3.972], [5.298, 1.397, 6.829], [3.317, 2.731, 9.498]], "O": [[3.785, 1.339, 10.696], [5.731, 7.139, 9.843], [2.286, 6.247, 9.152], [3.561, 6.262, 1.103], [4.93, 5.017, 4.357], [2.588, 6.233, 4.393], [5.959, 6.204, 7.055], [5.026, 2.086, 5.072], [9.789, 10.205, 6.558], [2.204, 3.108, 4.942], [0.867, 1.078, 9.716], [8.903, 4.149, 5.746], [6.485, 7.953, 1.73], [3.709, 3.496, 2.597], [2.231, 9.468, 4.463], [10.723, 5.297, 3.493], [4.473, 10.491, 6.568], [7.616, 4.864, 9.156], [0.777, 6.492, 0.692], [0.609, 5.083, 6.629], [6.412, 9.991, 10.456], [4.741, 10.174, 3.688], [8.82, 10.551, 1.429], [1.751, 3.288, 8.441], [2.984, 7.858, 6.52], [2.884, 9.649, 9.15], [7.503, 8.527, 7.447], [6.401, 4.721, 1.169], [1.851, 0.591, 1.836], [7.221, 2.235, 10.289], [3.46, 9.255, 1.015], [9.715, 2.788, 0.33], [7.905, 6.834, 4.163], [3.585, 4.764, 6.879], [3.8, 1.843, 7.868], [8.936, 6.412, 7.429], [10.375, 7.648, 5.218], [1.317, 0.641, 6.764], [4.504, 4.122, 9.645], [8.731, 7.769, 10.074], [9.066, 10.749, 9.285], [7.7, 9.486, 4.347], [1.898, 3.386, 0.141], [0.251, 8.104, 8.488], [8.814, 5.479, 1.316], [6.123, 1.521, 1.969], [9.639, 2.566, 8.163], [10.469, 4.778, 9.418], [6.383, 3.036, 7.155], [7.672, 1.368, 4.559], [10.268, 10.232, 3.742], [5.167, 7.902, 4.93], [9.711, 7.985, 2.254], [6.931, 0.585, 7.39], [0.782, 9.322, 0.332]], "Sn": [[8.122, 4.041, 0.094], [4.234, 6.32, 5.815], [2.244, 10.728, 10.711], [9.656, 4.534, 7.567], [7.365, 6.889, 8.7]], "Zn": [[5.053, 5.604, 10.756], [1.231, 4.746, 4.733], [10.542, 6.68, 9.767], [8.542, 0.381, 3.206], [5.47, 3.239, 1.846], [10.196, 9.298, 9.746], [5.168, 8.585, 0.224], [2.924, 10.808, 7.672], [7.3, 6.259, 2.31], [5.401, 4.482, 7.956], [2.13, 2.391, 6.702], [9.739, 8.267, 7.046], [7.693, 2.162, 8.377], [2.215, 8.028, 8.35], [7.257, 10.012, 8.718], [3.688, 5.641, 2.867], [2.465, 2.374, 1.689], [6.988, 7.479, 5.81], [9.382, 5.755, 4.822], [10.702, 9.887, 1.91], [6.105, 8.809, 3.367], [7.96, 8.87, 0.743], [8.837, 1.06, 0.039], [5.845, 0.941, 3.748], [3.036, 10.189, 2.774], [1.482, 7.711, 5.057], [2.205, 5.253, 0.027], [5.771, 0.912, 0.17], [2.186, 7.822, 0.84], [7.439, 3.002, 5.521], [8.035, 10.686, 5.938], [10.477, 0.674, 7.972], [0.547, 10.512, 5.283]]}}, "structure_relaxed_by_dft": {"cubic_cell_side_angstrom": 10.782, "positions_angstrom": {"Ga": [[10.294, 6.225, 1.986], [2.015, 5.032, 7.81], [0.298, 2.927, 9.827], [3.937, 3.415, 4.5], [3.924, 9.295, 5.295], [9.201, 8.463, 3.946], [5.291, 1.395, 6.82], [3.294, 2.723, 9.492]], "O": [[3.765, 1.335, 10.705], [5.699, 7.132, 9.783], [2.318, 6.227, 9.138], [3.554, 6.262, 1.1], [4.949, 5.0, 4.338], [2.593, 6.195, 4.377], [5.95, 6.189, 7.029], [5.042, 2.095, 5.06], [9.77, 10.161, 6.532], [2.191, 3.077, 4.923], [0.872, 1.061, 9.676], [8.875, 4.115, 5.718], [6.451, 7.919, 1.71], [3.678, 3.488, 2.587], [2.2, 9.42, 4.45], [10.684, 5.257, 3.465], [4.48, 10.45, 6.55], [7.584, 4.856, 9.114], [0.78, 6.464, 0.682], [0.61, 5.087, 6.6], [6.391, 9.96, 10.426], [4.706, 10.149, 3.675], [8.797, 10.52, 1.422], [1.739, 3.282, 8.417], [2.98, 7.819, 6.503], [2.917, 9.608, 9.142], [7.477, 8.513, 7.408], [6.364, 4.706, 1.181], [1.796, 0.577, 1.843], [7.17, 2.238, 10.241], [3.446, 9.234, 1.026], [9.66, 2.78, 0.331], [7.872, 6.803, 4.133], [3.59, 4.724, 6.852], [3.795, 1.83, 7.868], [8.905, 6.394, 7.386], [10.334, 7.609, 5.186], [1.337, 0.628, 6.74], [4.491, 4.106, 9.644], [8.697, 7.742, 10.027], [9.032, 10.729, 9.243], [7.647, 9.45, 4.342], [1.874, 3.366, 0.153], [0.264, 8.082, 8.463], [8.771, 5.466, 1.296], [6.147, 1.51, 1.967], [9.637, 2.554, 8.141], [10.431, 4.769, 9.379], [6.374, 3.037, 7.146], [7.661, 1.377, 4.548], [10.223, 10.205, 3.729], [5.148, 7.87, 4.897], [9.667, 7.974, 2.219], [6.92, 0.584, 7.367], [0.778, 9.277, 0.323]], "Sn": [[8.07, 4.031, 0.092], [4.24, 6.292, 5.8], [2.236, 10.686, 10.685], [9.623, 4.522, 7.532], [7.331, 6.872, 8.648]], "Zn": [[5.038, 5.609, 10.717], [1.217, 4.714, 4.706], [10.495, 6.665, 9.742], [8.521, 0.416, 3.182], [5.428, 3.208, 1.823], [10.152, 9.275, 9.714], [5.134, 8.563, 0.216], [2.933, 10.76, 7.658], [7.245, 6.222, 2.307], [5.394, 4.464, 7.956], [2.126, 2.383, 6.688], [9.722, 8.231, 7.019], [7.695, 2.147, 8.341], [2.23, 8.002, 8.337], [7.226, 9.976, 8.694], [3.706, 5.626, 2.853], [2.424, 2.358, 1.706], [6.971, 7.503, 5.763], [9.345, 5.729, 4.802], [10.684, 9.88, 1.902], [6.061, 8.78, 3.335], [7.944, 8.826, 0.755], [8.77, 1.06, 0.037], [5.837, 0.922, 3.743], [3.0, 10.15, 2.775], [1.469, 7.652, 5.041], [2.204, 5.224, 0.043], [5.742, 0.909, 0.173], [2.178, 7.795, 0.83], [7.365, 3.021, 5.479], [8.017, 10.652, 5.918], [10.466, 0.654, 7.942], [0.556, 10.467, 5.263]]}}, "run_times": ["r²SCAN response to a field in our DFT code, 4 runs (99 to 103 atoms): 27 to 35 s each on one H100."]}